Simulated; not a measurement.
{"material": "amorphous SiO₂/largely crystalline HfO₂ with an oxide layer of 50% Po and 50% Ti", "family": "dipole layers between amorphous silica and largely crystalline hafnia", "design": {"dopant": "Po", "codopant": "Ti", "share": 50}, "added_cations_1e14_per_cm2": {"Po": 3.63, "Ti": 3.63}, "method": "Learned potentials made this structure. NEP89 quenched the two films, and PET-MAD relaxed them, and then, with every mass set to 25 u, melted the middle of the stack at 5000 K, held it at 3200 K for 4.5 ps, cooled it to 1400 K in 9 ps and then to 100 K, and relaxed it. r²SCAN at 500 eV (PAW, Γ point, dipole correction) then relaxed it for up to 12 steps, towards 0.12 eV/Å. Atoms tagged 0 stayed where the potentials put them, and those tagged 2 moved as one body. The undoped stacks' and crystalline oxides' values were calculated beforehand in the DFT code, with the same PAW files. A threshold shift is the vacuum step of a blank, which is the same stack with a layer of HfO₂, less this stack's.", "check_against_measurements": "This method missed its check: for six elements, differences between mean shifts were 0.32 V off, where 0.25 was allowed and predicting no change gives 0.44. That supports a large change's direction, and not its size. The other quantities are unchecked. No measured shift was compared for Po. Measured with Ti alone, in other stacks: about +0.25 V for 1 nm of its oxide (Maeng et al., Applied Physics Letters 96, 082905, 2010).", "limits": "There is no silicon channel, gate metal or fixed charge, and the layer was put at the interface by hand. The potentials have no explicit long-range electrostatics. PET-MAD's energies favour large dipoles more than r²SCAN's do, so it probably exaggerates differences between layers. The slab's free faces can set its gap. The melt's height is fixed by an assumed volume for each oxide, which the added thickness mostly repeats.", "note": "This is one small glass. Its step scatters from glass to glass by 0.6 to 1.2 V, depending on the layer, so only the mean of many is a prediction. A state's shares are as the DFT code divides it among the atoms, and another division would give other shares.", "zero_of_the_shifts": "The blank only adds HfO₂ to HfO₂, which should shift nothing, yet its vacuum step lies 0.26 ± 0.05 V from that of the stack with no layer, for an unknown cause. So the zero of these shifts is unsure by about that much, and those from the blank were mostly more negative than the measured ones.", "threshold_shift_of_all_cells_V": {"mean": -0.823, "standard_error": 0.069, "cells": 125, "mean_from_the_stack_with_no_layer": -0.55}, "r2SCAN": {"vacuum_step_hafnia_less_silica_eV": -0.703, "slab_gap_eV": 2.789, "highest_filled_state_shares": {"O": 0.96, "Si": 0.0, "Hf": 0.04, "Po": 0.0, "Ti": 0.0}, "lowest_empty_state_shares": {"O": 0.37, "Si": 0.0, "Hf": 0.06, "Po": 0.31, "Ti": 0.25}, "threshold_shift_V": -0.977, "largest_force_left_eV_per_angstrom": 0.745, "dopants": {"Po": {"effective_coordination_number": 3.94, "oxygen_bond_angstrom": 2.099, "share_of_its_oxygens_on_Si": 0.31, "share_of_its_oxygens_on_Hf": 0.56}, "Ti": {"effective_coordination_number": 4.16, "oxygen_bond_angstrom": 1.854, "share_of_its_oxygens_on_Si": 0.27, "share_of_its_oxygens_on_Hf": 0.47}}, "Si_O_Si_bridges": 41, "oxygens_on_one_Si": 14, "O_O_bonds": 0}, "structure_from_the_learned_potentials": {"cell_angstrom": [10.5, 10.5, 29.0], "elements": "O O Si O O Si O Si Si O O O Si O O O O O O O O O O Si O O O O O Si Si O Si Si O O O O Si O O O O Si Si O Si Si Si O O Si Si O Si O O O Si O O O Si O Si O O Si O O O Si O O Hf O O O Hf O Hf O O O O O O Hf O O Hf O O O O O Hf O Hf O Hf O Hf O Hf Hf O Hf Hf Hf O Hf O O Hf O O Hf O Hf O Hf O O O O O O O O Hf Hf O Hf O O O O Hf O Hf O O O O O Po Po Po O O O O Po Ti Ti O O O O O O Ti O O O O Ti", "tags": "101110010000011110111100011001100101111000100010100000101101001000011010121221211211122112111121122211222212222121212122112212211112111222211212111111111111111111111111", "positions_angstrom": [[6.609, 6.882, 10.805], [4.267, 9.809, 8.635], [2.24, 2.776, 10.279], [2.733, 3.401, 16.481], [1.077, 2.701, 11.385], [1.011, 0.326, 6.588], [6.202, 9.382, 6.715], [6.321, 0.917, 12.41], [4.406, 6.244, 7.057], [1.91, 1.123, 5.487], [3.037, 5.492, 7.448], [6.726, 3.792, 5.027], [10.164, 8.204, 6.475], [1.01, 6.566, 10.046], [4.009, 0.88, 17.416], [9.12, 4.354, 17.431], [0.102, 5.038, 12.198], [7.624, 4.59, 7.445], [2.313, 9.357, 10.366], [6.034, 9.92, 18.18], [5.155, 1.924, 12.913], [2.743, 1.347, 9.749], [8.337, 10.475, 7.706], [10.288, 6.881, 9.017], [7.386, 8.302, 8.754], [1.758, 3.81, 9.125], [8.247, 8.981, 11.294], [5.408, 3.419, 7.309], [9.9, 5.67, 8.011], [8.18, 3.266, 16.719], [6.436, 5.31, 11.236], [10.489, 1.35, 7.294], [3.357, 1.663, 6.013], [0.995, 6.285, 11.683], [8.288, 2.269, 6.374], [0.593, 7.643, 12.468], [2.526, 5.872, 12.057], [3.488, 3.508, 10.984], [7.772, 7.832, 10.249], [9.252, 4.658, 5.523], [2.946, 2.609, 7.294], [0.332, 9.541, 5.862], [5.539, 5.716, 15.101], [2.288, 4.052, 7.623], [7.985, 3.82, 6.055], [8.599, 2.178, 9.009], [8.48, 1.93, 10.602], [4.647, 9.438, 7.094], [2.784, 10.318, 9.182], [0.233, 6.815, 5.84], [1.908, 10.267, 7.812], [6.268, 4.406, 8.298], [8.918, 1.454, 7.612], [4.84, 5.424, 5.691], [4.224, 2.5, 14.093], [10.433, 8.205, 8.089], [7.046, 2.658, 17.751], [6.555, 4.298, 9.918], [7.622, 9.087, 7.369], [9.092, 6.926, 10.086], [4.16, 0.255, 6.241], [5.475, 5.844, 8.265], [10.326, 3.446, 12.116], [4.175, 7.852, 6.847], [10.364, 5.351, 6.479], [8.543, 8.26, 6.316], [1.026, 4.237, 6.622], [3.573, 4.636, 12.127], [3.49, 3.876, 13.568], [4.233, 2.712, 5.097], [6.976, 1.519, 11.047], [5.255, 3.833, 5.712], [7.707, 3.961, 15.326], [6.71, 0.898, 23.912], [6.546, 2.883, 19.8], [6.713, 4.398, 23.922], [1.459, 0.896, 23.913], [0.579, 9.306, 17.906], [2.754, 9.638, 23.544], [3.28, 6.554, 18.897], [1.804, 5.719, 19.921], [9.48, 2.646, 22.153], [5.618, 9.998, 12.083], [8.158, 6.913, 14.808], [8.633, 7.882, 17.505], [9.151, 7.898, 23.965], [6.758, 6.144, 21.961], [9.314, 1.056, 14.271], [5.473, 4.442, 20.274], [6.755, 9.648, 21.955], [5.355, 6.267, 19.052], [2.944, 8.784, 15.937], [2.841, 0.692, 20.055], [0.456, 7.876, 20.374], [6.759, 2.654, 21.959], [2.712, 3.985, 19.727], [9.162, 5.29, 19.131], [1.507, 6.142, 21.961], [2.757, 2.642, 23.547], [6.711, 7.899, 23.914], [4.463, 9.983, 19.537], [7.476, 6.425, 19.268], [8.006, 9.644, 23.539], [4.227, 9.64, 22.153], [0.093, 0.896, 22.439], [8.007, 2.644, 23.543], [9.035, 1.943, 16.185], [8.007, 6.145, 23.546], [2.755, 6.14, 23.548], [0.092, 7.895, 22.44], [3.9, 7.892, 23.971], [10.101, 0.442, 17.339], [3.905, 4.39, 23.973], [0.235, 0.862, 20.306], [5.341, 7.892, 22.443], [5.603, 9.518, 15.438], [4.229, 6.142, 22.16], [1.532, 9.354, 14.615], [1.458, 7.892, 23.916], [0.096, 4.395, 22.443], [5.546, 1.07, 20.281], [4.718, 7.669, 15.615], [9.151, 0.892, 23.964], [9.478, 9.646, 22.147], [8.229, 3.797, 19.931], [3.899, 0.887, 23.966], [1.509, 2.652, 21.96], [3.22, 6.27, 16.23], [0.199, 4.436, 20.293], [0.516, 7.827, 15.632], [1.244, 9.627, 19.842], [5.346, 4.394, 22.447], [5.06, 4.696, 17.698], [1.713, 2.321, 19.862], [8.609, 0.04, 18.555], [4.232, 2.645, 22.159], [1.505, 9.643, 21.957], [9.155, 4.393, 23.967], [5.341, 0.892, 22.441], [1.152, 1.71, 17.926], [2.023, 7.53, 17.407], [1.462, 4.395, 23.921], [2.868, 8.959, 18.8], [9.479, 6.145, 22.157], [7.315, 5.031, 12.576], [4.626, 7.652, 13.603], [4.087, 8.625, 11.958], [5.854, 0.694, 16.467], [7.646, 8.774, 19.085], [10.358, 10.012, 13.334], [5.283, 8.155, 20.177], [0.938, 0.552, 15.591], [9.067, 9.896, 15.701], [10.329, 9.429, 11.363], [9.179, 8.056, 15.821], [4.238, 4.596, 16.203], [4.954, 5.347, 11.829], [8.972, 3.326, 11.239], [7.498, 0.884, 13.553], [3.203, 1.396, 14.696], [10.099, 2.691, 13.527], [5.569, 7.379, 17.428], [2.502, 1.681, 16.444], [5.105, 2.967, 15.379], [0.685, 6.224, 18.301], [2.723, 9.577, 13.081], [9.536, 0.85, 11.164], [7.197, 5.413, 14.389]]}, "structure_after_r2SCAN": {"cell_angstrom": [10.5, 10.5, 29.0], "elements": "O O Si O O Si O Si Si O O O Si O O O O O O O O O O Si O O O O O Si Si O Si Si O O O O Si O O O O Si Si O Si Si Si O O Si Si O Si O O O Si O O O Si O Si O O Si O O O Si O O Hf O O O Hf O Hf O O O O O O Hf O O Hf O O O O O Hf O Hf O Hf O Hf O Hf Hf O Hf Hf Hf O Hf O O Hf O O Hf O Hf O Hf O O O O O O O O Hf Hf O Hf O O O O Hf O Hf O O O O O Po Po Po O O O O Po Ti Ti O O O O O O Ti O O O O Ti", "tags": "101110010000011110111100011001100101111000100010100000101101001000011010121221211211122112111121122211222212222121212122112212211112111222211212111111111111111111111111", "positions_angstrom": [[6.641, 6.962, 10.826], [4.267, 9.809, 8.635], [2.27, 2.779, 10.26], [2.726, 3.642, 16.267], [1.164, 2.746, 11.423], [1.011, 0.326, 6.588], [6.202, 9.382, 6.715], [6.402, 0.823, 12.358], [4.406, 6.244, 7.057], [1.91, 1.123, 5.487], [3.037, 5.492, 7.448], [6.726, 3.792, 5.027], [10.164, 8.204, 6.475], [1.022, 6.554, 10.02], [3.853, 1.136, 17.184], [9.283, 4.243, 17.31], [0.076, 5.034, 12.193], [7.624, 4.59, 7.445], [2.294, 9.358, 10.357], [5.748, 10.011, 18.067], [5.198, 1.781, 12.887], [2.757, 1.34, 9.748], [8.337, 10.475, 7.706], [10.288, 6.881, 9.017], [7.386, 8.302, 8.754], [1.736, 3.796, 9.115], [8.368, 9.022, 11.259], [5.408, 3.419, 7.309], [9.9, 5.67, 8.011], [8.235, 3.237, 16.617], [6.442, 5.374, 11.188], [10.489, 1.35, 7.294], [3.357, 1.663, 6.013], [0.98, 6.257, 11.655], [8.288, 2.269, 6.374], [0.57, 7.615, 12.406], [2.508, 5.832, 12.017], [3.56, 3.521, 10.876], [7.824, 7.887, 10.255], [9.252, 4.658, 5.523], [2.946, 2.609, 7.294], [0.332, 9.541, 5.862], [5.709, 5.787, 15.061], [2.288, 4.052, 7.623], [7.985, 3.82, 6.055], [8.599, 2.178, 9.009], [8.56, 1.88, 10.588], [4.647, 9.438, 7.094], [2.783, 10.315, 9.179], [0.233, 6.815, 5.84], [1.908, 10.267, 7.812], [6.268, 4.406, 8.298], [8.918, 1.454, 7.612], [4.84, 5.424, 5.691], [4.238, 2.459, 13.987], [10.433, 8.205, 8.089], [7.067, 2.692, 17.648], [6.574, 4.327, 9.91], [7.622, 9.087, 7.369], [9.095, 6.913, 10.08], [4.16, 0.255, 6.241], [5.475, 5.844, 8.265], [10.364, 3.429, 12.128], [4.175, 7.852, 6.847], [10.364, 5.351, 6.479], [8.543, 8.26, 6.316], [1.026, 4.237, 6.622], [3.612, 4.653, 12.018], [3.617, 3.883, 13.442], [4.233, 2.712, 5.097], [7.057, 1.461, 11.016], [5.255, 3.833, 5.712], [7.757, 3.952, 15.246], [6.778, 0.866, 23.815], [6.68, 2.8, 19.73], [6.781, 4.365, 23.825], [1.527, 0.864, 23.816], [0.667, 9.352, 17.808], [2.822, 9.606, 23.446], [3.428, 6.517, 18.792], [1.902, 5.713, 19.811], [9.548, 2.613, 22.056], [5.706, 9.917, 11.922], [8.355, 6.908, 14.634], [8.919, 7.609, 17.338], [9.22, 7.865, 23.868], [6.826, 6.112, 21.863], [9.404, 0.984, 14.234], [5.57, 4.368, 20.157], [6.823, 9.615, 21.858], [5.447, 6.139, 19.049], [3.165, 8.888, 15.915], [2.866, 0.676, 19.963], [0.546, 7.808, 20.263], [6.827, 2.622, 21.861], [2.788, 3.962, 19.602], [9.275, 5.241, 18.978], [1.575, 6.11, 21.863], [2.825, 2.609, 23.449], [6.779, 7.866, 23.816], [4.494, 9.907, 19.619], [7.565, 6.294, 19.165], [8.074, 9.612, 23.442], [4.295, 9.608, 22.056], [0.161, 0.863, 22.342], [8.075, 2.611, 23.446], [9.003, 1.863, 16.1], [8.075, 6.112, 23.448], [2.824, 6.107, 23.451], [0.16, 7.862, 22.342], [3.968, 7.859, 23.873], [10.103, 0.444, 17.338], [3.973, 4.358, 23.875], [0.241, 0.817, 20.116], [5.409, 7.86, 22.345], [5.708, 9.654, 15.338], [4.297, 6.11, 22.062], [1.773, 9.559, 14.626], [1.526, 7.859, 23.818], [0.164, 4.363, 22.346], [5.589, 1.05, 20.205], [4.932, 7.79, 15.544], [9.219, 0.86, 23.867], [9.546, 9.614, 22.05], [8.347, 3.743, 19.799], [3.967, 0.854, 23.869], [1.577, 2.619, 21.862], [3.445, 6.396, 16.137], [0.299, 4.432, 20.174], [0.801, 7.92, 15.497], [1.285, 9.584, 19.762], [5.414, 4.362, 22.35], [5.169, 4.755, 17.56], [1.758, 2.322, 19.761], [8.43, -0.053, 18.217], [4.3, 2.612, 22.062], [1.573, 9.61, 21.859], [9.223, 4.36, 23.869], [5.409, 0.86, 22.343], [1.115, 1.878, 17.82], [2.17, 7.563, 17.314], [1.53, 4.362, 23.824], [2.936, 8.91, 18.782], [9.547, 6.112, 22.059], [7.293, 5.026, 12.515], [4.873, 7.676, 13.558], [4.224, 8.549, 11.917], [5.755, 0.805, 16.465], [7.458, 8.548, 18.595], [10.591, 10.067, 13.259], [5.354, 8.045, 20.1], [0.897, 0.67, 15.559], [9.189, 9.789, 15.608], [10.476, 9.405, 11.333], [9.444, 7.987, 15.675], [4.348, 4.666, 16.058], [4.924, 5.478, 11.688], [9.018, 3.274, 11.255], [7.602, 0.779, 13.47], [3.087, 1.45, 14.541], [10.152, 2.664, 13.532], [5.987, 7.477, 17.402], [2.396, 1.923, 16.326], [5.111, 2.958, 15.271], [0.853, 6.215, 18.154], [2.89, 9.501, 13.029], [9.694, 0.829, 11.011], [7.329, 5.439, 14.315]]}, "run_times": ["melt and quench of 2 cells with the learned potential PET-MAD, 64 runs (168 atoms): 2,137 to 4,847 s each on 4 vCPUs (AMD EPYC, Intel Xeon).", "r²SCAN relaxation, 127 runs (168 atoms): 443 to 2,405 s each on 16 vCPUs (AMD EPYC, Intel Xeon).", "HSE06 single point, 4 runs (168 atoms): 873 to 1,854 s each on 16 vCPUs (AMD EPYC, Intel Xeon)."]}